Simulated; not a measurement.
{"material": "amorphous Si₆₅B₁₇Al₁₀Li₈ oxide", "family": "silicate glasses and oxynitrides", "design": {"base": "Si", "second": "B", "second_percent": 17, "third": "Al", "third_percent": 10, "fourth": "Li", "fourth_percent": 8, "nitrogen": 0}, "nominal_atomic_percent": {"Al": 3.64, "B": 6.19, "Li": 2.91, "O": 63.57, "Si": 23.68}, "method": "One cell of this glass, which learned potentials quenched from the melt and DFT then relaxed. One cell's values scatter about the glass's. Springs kept the hot anions from pairing. So fast a quench leaves more disorder than a real glass has, and the composition may really crystallise or unmix. VASP then calculated the cells in r²SCAN+rVV10 at one k-point, without spin. A cell counts as relaxed if no force is over 0.15 eV/Å. A learned potential proposes how the ions follow a strain or a field, and directions in which it slides are pinned. That can leave one cell's modulus a fifth too high. The moduli are Voigt's averages, an upper bound. Neighbours are counted within 1.32 times the cation's usual distance to its three nearest anions, and their means are over the cations. The mean bond length averages each kind of bond's median. The formation energy is from the elements' crystals and molecules, whose runs had their own cutoff and k-meshes, with no correction. The electrons' responses are plain r²SCAN's. The spectrum is of independent electrons on a finer mesh, with the empty bands raised by HSE06's shift. Tauc's line is fitted where α is 30,000 to 200,000 per cm, and no gap is given where it ends well below the cells' lowest transitions. The index is at 633 nm, from ε∞ in a finite field, with that spectrum's dispersion.", "check_against_measurements": {"summary": "Against measurements on dense films and bulk glasses of oxides and oxynitrides, this method's mean error, and its root-mean-square error in a change, were: density 1% low and 5% (45 cases); Young's modulus 18% low and 21% (29 cases); index 1% high and 3% (34 cases); dielectric constant κ 3% low and 37% (76 cases); Tauc gap 13% low and 23% (31 cases, and 1 with no value). Over amorphous materials of all sorts, they were 1% high and 2% for 50 bond lengths, and 1% high and 13% for 53 coordination numbers. No formation energy or thermal conductivity was compared.", "properties": {"density": {"bar": "met", "least_change_taken_as_resolved": "12%"}, "Young's modulus": {"bar": "missed, with an error in a change of 21% (23% among films), against a bar of 11% and 64% for predicting no change", "least_change_taken_as_resolved": "26%"}, "refractive index": {"bar": "missed, with an error in a change of 4.1% among films, against a bar of 3.5% and 19% for predicting no change", "least_change_taken_as_resolved": "7%"}, "dielectric constant κ": {"bar": "missed, with an error in a change of 37% (45% among films), against a bar of 15% and 90% for predicting no change", "least_change_taken_as_resolved": "57%"}, "Tauc gap": {"bar": "missed, with an error in a change of 23%, against a bar of 9% and 39% for predicting no change", "least_change_taken_as_resolved": "26%"}, "mean bond length": {"bar": "missed, with an error in a change of 2.7% among films, against a bar of 2% and 22% for predicting no change", "least_change_taken_as_resolved": "4%"}, "mean coordination number": {"bar": "missed, with an error in a change of 13% (15% among films), against a bar of 10% and 69% for predicting no change", "least_change_taken_as_resolved": "17%"}}}, "atoms_in_the_cell": {"Al": 4, "B": 7, "Li": 3, "O": 64, "Si": 23}, "density_g_per_cm3": 2.258, "youngs_modulus_gpa": 56.15, "mean_coordination": 3.757, "mean_bond_length_angstrom": 1.625, "formation_energy_ev_per_atom": -2.884, "static_dielectric_constant": 4.206, "refractive_index": 1.492, "tauc_gap_ev": 7.33, "bulk_modulus_gpa": 32.226, "shear_modulus_gpa": 23.21, "electronic_dielectric_constant": 2.201, "hse06_gap_between_levels_at_gamma_ev": 5.988, "failures": [], "structure_from_the_learned_potential": {"cubic_cell_side_angstrom": 11.157, "positions_angstrom": {"Al": [[8.117, 4.032, 1.306], [0.577, 1.52, 8.021], [1.801, 0.566, 5.123], [0.816, 6.76, 5.787]], "B": [[0.204, 5.846, 8.553], [8.497, 10.479, 6.963], [7.5, 2.293, 3.464], [5.403, 1.692, 7.631], [5.484, 2.619, 1.873], [0.929, 10.777, 9.906], [4.636, 8.558, 7.798]], "Li": [[0.161, 10.271, 7.275], [0.787, 4.619, 1.515], [10.471, 3.862, 10.652]], "O": [[9.145, 10.307, 10.949], [5.532, 0.537, 8.398], [0.093, 0.057, 8.952], [0.593, 10.966, 0.102], [3.092, 11.024, 2.273], [6.787, 1.303, 4.008], [9.544, 9.613, 6.665], [8.437, 7.306, 6.029], [0.597, 6.05, 7.289], [2.035, 10.026, 9.569], [2.28, 4.048, 5.471], [1.039, 3.695, 0.007], [5.92, 10.437, 5.472], [8.672, 2.73, 3.981], [11.012, 8.551, 11.114], [9.29, 4.81, 6.602], [1.765, 2.242, 9.056], [2.299, 6.591, 5.011], [6.013, 1.793, 6.418], [5.146, 1.383, 1.499], [4.083, 10.589, 11.112], [6.62, 10.278, 10.413], [8.525, 5.288, 4.316], [4.384, 8.895, 9.088], [7.601, 9.744, 1.798], [2.137, 4.196, 2.856], [6.935, 2.894, 2.267], [8.206, 0.317, 6.079], [3.972, 9.335, 4.116], [4.013, 9.194, 6.774], [10.354, 2.546, 7.698], [3.534, 3.879, 10.178], [0.658, 6.674, 9.535], [4.093, 5.548, 6.678], [6.14, 3.218, 10.306], [0.904, 0.65, 6.573], [2.821, 1.737, 0.32], [8.124, 3.72, 8.584], [3.514, 0.37, 5.542], [8.744, 9.201, 4.213], [5.443, 5.221, 8.817], [4.756, 2.776, 8.11], [3.567, 6.12, 1.719], [4.673, 3.69, 1.948], [7.782, 1.29, 9.468], [7.451, 5.588, 1.023], [11.055, 4.171, 4.324], [7.803, 7.98, 11.026], [2.268, 8.44, 2.39], [5.549, 7.553, 7.552], [9.822, 6.214, 0.097], [10.867, 7.885, 5.207], [6.706, 5.447, 6.423], [7.792, 10.24, 8.093], [1.414, 1.938, 4.098], [4.269, 5.107, 4.078], [1.485, 10.257, 4.195], [10.222, 9.871, 2.118], [10.483, 4.845, 8.907], [9.635, 4.251, 2.156], [8.653, 3.163, 11.073], [8.935, 7.536, 2.183], [3.08, 8.086, 11.119], [1.152, 6.532, 0.977]], "Si": [[7.739, 9.58, 0.168], [2.57, 7.326, 1.283], [2.662, 9.769, 3.238], [1.419, 3.494, 4.207], [2.211, 2.891, 10.458], [4.907, 3.791, 9.368], [6.724, 0.661, 5.507], [3.267, 5.344, 5.338], [4.311, 10.146, 5.481], [3.729, 0.616, 1.004], [8.869, 9.104, 2.623], [8.188, 5.721, 5.856], [3.387, 9.422, 10.236], [9.416, 8.474, 5.492], [9.531, 4.13, 3.75], [7.662, 2.839, 9.851], [9.586, 3.9, 7.894], [10.552, 9.988, 0.534], [3.671, 4.782, 2.61], [0.07, 6.984, 10.999], [5.485, 5.954, 7.379], [8.447, 6.81, 0.801], [6.898, 0.005, 9.091]]}}, "structure_relaxed_by_dft": {"cubic_cell_side_angstrom": 11.13, "positions_angstrom": {"Al": [[8.095, 4.015, 1.288], [0.572, 1.495, 8.028], [1.831, 0.555, 5.129], [0.838, 6.844, 5.734]], "B": [[0.2, 5.915, 8.507], [8.489, 10.445, 6.956], [7.506, 2.251, 3.433], [5.38, 1.692, 7.579], [5.488, 2.598, 1.86], [0.9, 10.728, 9.892], [4.642, 8.53, 7.785]], "Li": [[0.194, 10.22, 7.251], [0.733, 4.588, 1.553], [10.433, 3.922, 10.611]], "O": [[9.098, 10.293, 10.935], [5.503, 0.523, 8.331], [0.058, 0.029, 8.934], [0.579, 10.943, 0.119], [3.078, 10.982, 2.284], [6.806, 1.249, 3.975], [9.537, 9.576, 6.644], [8.444, 7.263, 6.031], [0.576, 6.185, 7.247], [1.999, 9.97, 9.552], [2.27, 4.06, 5.471], [1.024, 3.709, 0.012], [5.947, 10.384, 5.487], [8.668, 2.706, 3.954], [10.958, 8.537, 0.042], [9.28, 4.756, 6.537], [1.761, 2.191, 9.071], [2.32, 6.608, 4.981], [6.002, 1.801, 6.366], [5.137, 1.361, 1.498], [4.047, 10.573, 11.076], [6.574, 10.273, 10.38], [8.498, 5.27, 4.276], [4.373, 8.876, 9.071], [7.52, 9.721, 1.792], [2.155, 4.175, 2.854], [6.934, 2.863, 2.244], [8.211, 0.334, 6.091], [4.001, 9.291, 4.099], [4.01, 9.15, 6.753], [10.339, 2.535, 7.708], [3.519, 3.861, 10.158], [0.64, 6.716, 9.521], [4.084, 5.56, 6.675], [6.127, 3.199, 10.284], [0.943, 0.643, 6.582], [2.797, 1.748, 0.37], [8.116, 3.74, 8.562], [3.548, 0.36, 5.519], [8.634, 9.176, 4.218], [5.437, 5.211, 8.809], [4.751, 2.778, 8.079], [3.577, 6.1, 1.714], [4.692, 3.681, 1.937], [7.751, 1.294, 9.389], [7.41, 5.564, 1.021], [11.04, 4.138, 4.288], [7.754, 7.963, 10.985], [2.257, 8.399, 2.4], [5.57, 7.538, 7.547], [9.777, 6.195, 0.089], [10.818, 7.881, 5.087], [6.695, 5.416, 6.405], [7.768, 10.188, 8.073], [1.451, 1.919, 4.102], [4.28, 5.085, 4.078], [1.51, 10.201, 4.232], [10.135, 9.905, 2.156], [10.481, 4.876, 8.838], [9.617, 4.244, 2.128], [8.642, 3.139, 11.037], [8.894, 7.533, 2.171], [3.065, 8.058, 11.097], [1.138, 6.5, 0.99]], "Si": [[7.685, 9.564, 0.162], [2.56, 7.292, 1.286], [2.671, 9.721, 3.247], [1.432, 3.477, 4.202], [2.195, 2.883, 10.457], [4.894, 3.779, 9.35], [6.733, 0.649, 5.489], [3.27, 5.347, 5.33], [4.336, 10.099, 5.47], [3.709, 0.612, 1.02], [8.789, 9.097, 2.628], [8.171, 5.686, 5.823], [3.367, 9.391, 10.211], [9.375, 8.451, 5.46], [9.516, 4.111, 3.723], [7.65, 2.833, 9.81], [9.578, 3.899, 7.863], [10.498, 9.99, 0.574], [3.687, 4.762, 2.605], [0.055, 6.979, 10.997], [5.489, 5.941, 7.368], [8.399, 6.796, 0.793], [6.863, 0.001, 9.044]]}}, "run_times": ["melt and quench on the learned potential PET-MAD-S 1.6 (with VASP's single points, to correct its pressure), 6 runs (97 to 104 atoms): 7,291 to 8,956 s each on 4 vCPUs (AMD EPYC).", "r²SCAN+rVV10 relaxation in VASP, 6 runs (97 to 104 atoms): 256 to 687 s each on 16 vCPUs (AMD EPYC, Intel Xeon).", "r²SCAN response to a field in VASP, 4 runs (99 to 104 atoms): 1,018 to 2,425 s each on 16 vCPUs (AMD EPYC, Intel Xeon).", "r²SCAN+rVV10 force constants in VASP, 4 runs (99 to 104 atoms): 463 to 739 s each on 16 vCPUs (AMD EPYC).", "r²SCAN+rVV10 elastic constants in VASP, 6 runs (97 to 104 atoms): 584 to 1,148 s each on 16 vCPUs (AMD EPYC, Intel Xeon).", "HSE06 levels in VASP, 4 runs (99 to 104 atoms): 112 to 179 s each on 16 vCPUs (AMD EPYC, Intel Xeon).", "r²SCAN optical spectrum in VASP, 4 runs (99 to 104 atoms): 391 to 591 s each on 16 vCPUs (AMD EPYC, Intel Xeon).", "r²SCAN response to a field in VASP (again, by damped steps, as the Born charges had missed their sum rule), 2 runs (99 to 104 atoms): 2,072 to 2,526 s each on 16 vCPUs (AMD EPYC)."]}